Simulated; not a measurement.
{"series": "Ions by the loss of X from SeHX, in the gas", "what_changes": "the ligand X", "about": "These values are gathered from the members' own records, and the series may have further members that aren't given here. A pair of members is compared in the methods that have both. The methods disagree on it if two put it in opposite orders, each by more than any stated margin, and it's otherwise too close to tell if one is within that margin. Signs are counted likewise. A percentage is null where the mean size is within the margin. Agreement between methods doesn't show that they're right.", "quantities": [{"quantity": "the threshold at 0 K of dissociative attachment, with the electron on what is lost, in eV", "methods_and_checks": ["A threshold is the least energy that an electron has to bring for the parts at rest, with no barrier or resonance calculated, and a negative one means that the step gives out energy. Single points in PySCF, in a triple-zeta basis with diffuse functions (quadruple zeta for CCSD(T)), on ωB97X-D3(BJ) structures, with a shared spin–orbit shift and, unless the value is vertical, zero-point energy. A member may never have been made. Each ion has the lowest form that any start reached. Other isomers weren't searched for, and may lie lower. Thresholds of attachment aren't checked against measurements."], "members": [{"member": "e⁻ + H2Se → SeH + H⁻ (X = H)", "ωB97M-V": 2.49, "PBE0-D3(BJ)": 2.65, "r²SCAN-D4": 2.6, "B2GP-PLYP-D3(BJ)": 2.69, "CCSD(T)": 2.57}, {"member": "e⁻ + SeHMe → SeH + CH3⁻ (X = Me)", "ωB97M-V": 2.57, "PBE0-D3(BJ)": 2.72, "r²SCAN-D4": 2.61, "B2GP-PLYP-D3(BJ)": 2.62, "CCSD(T)": 2.57}, {"member": "e⁻ + SeHEt → SeH + C2H5⁻ (X = Et)", "ωB97M-V": 2.82, "PBE0-D3(BJ)": 2.97, "r²SCAN-D4": 2.87, "B2GP-PLYP-D3(BJ)": 2.89, "CCSD(T)": 2.84}, {"member": "e⁻ + SeH(iPr) → SeH + iPr⁻ (X = iPr, isopropyl)", "ωB97M-V": 2.81, "PBE0-D3(BJ)": 2.9, "r²SCAN-D4": 2.78, "B2GP-PLYP-D3(BJ)": 2.87, "CCSD(T)": 2.81}, {"member": "e⁻ + SeH(tBu) → SeH + tBu⁻ (X = tBu, tert-butyl)", "ωB97M-V": 2.62, "PBE0-D3(BJ)": 2.66, "r²SCAN-D4": 2.52, "B2GP-PLYP-D3(BJ)": 2.63, "CCSD(T)": 2.59}, {"member": "e⁻ + SeH(CF3) → SeH + CF3⁻ (X = CF3, trifluoromethyl)", "ωB97M-V": 0.9, "PBE0-D3(BJ)": 1.14, "r²SCAN-D4": 1.08, "B2GP-PLYP-D3(BJ)": 0.96, "CCSD(T)": 0.95}, {"member": "e⁻ + SeH(vinyl) → SeH + C2H3⁻ (X = vinyl, vinyl)", "ωB97M-V": 2.36, "PBE0-D3(BJ)": 2.58, "r²SCAN-D4": 2.51, "B2GP-PLYP-D3(BJ)": 2.47, "CCSD(T)": 2.4}, {"member": "e⁻ + SeHPh → SeH + Ph⁻ (X = Ph)", "ωB97M-V": 2.01, "PBE0-D3(BJ)": 2.23, "r²SCAN-D4": 2.17, "B2GP-PLYP-D3(BJ)": 2.13, "CCSD(T)": 2.06}, {"member": "e⁻ + SeH(SiH3) → SeH + SiH3⁻ (X = SiH3, silyl)", "ωB97M-V": 1.76, "PBE0-D3(BJ)": 1.86, "r²SCAN-D4": 1.84, "B2GP-PLYP-D3(BJ)": 1.94, "CCSD(T)": 1.81}, {"member": "e⁻ + SeH(SiMe3) → SeH + SiMe3⁻ (X = SiMe3, trimethylsilyl)", "ωB97M-V": 2.63, "PBE0-D3(BJ)": 2.76, "r²SCAN-D4": 2.73, "B2GP-PLYP-D3(BJ)": 2.74, "CCSD(T)": 2.6}, {"member": "e⁻ + SeHF → SeH + F⁻ (X = F)", "ωB97M-V": -0.07, "PBE0-D3(BJ)": -0.02, "r²SCAN-D4": -0.03, "B2GP-PLYP-D3(BJ)": -0.16, "CCSD(T)": -0.07}, {"member": "e⁻ + SeHCl → SeH + Cl⁻ (X = Cl)", "ωB97M-V": -1.09, "PBE0-D3(BJ)": -0.97, "r²SCAN-D4": -1.04, "B2GP-PLYP-D3(BJ)": -1.1, "CCSD(T)": -1.07}, {"member": "e⁻ + SeHBr → SeH + Br⁻ (X = Br)", "ωB97M-V": -1.24, "PBE0-D3(BJ)": -1.11, "r²SCAN-D4": -1.18, "B2GP-PLYP-D3(BJ)": -1.21, "CCSD(T)": -1.23}, {"member": "e⁻ + SeHI → SeH + I⁻ (X = I)", "ωB97M-V": -1.33, "PBE0-D3(BJ)": -1.18, "r²SCAN-D4": -1.26, "B2GP-PLYP-D3(BJ)": -1.25, "CCSD(T)": -1.28}, {"member": "e⁻ + SeH(NCO) → SeH + NCO⁻ (X = NCO, isocyanato)", "ωB97M-V": -1.05, "PBE0-D3(BJ)": -0.89, "r²SCAN-D4": -0.94, "B2GP-PLYP-D3(BJ)": -1.05, "CCSD(T)": -1.1}, {"member": "e⁻ + SeH(NH2) → SeH + NH2⁻ (X = NH2, amido)", "ωB97M-V": 1.65, "PBE0-D3(BJ)": 1.79, "r²SCAN-D4": 1.67, "B2GP-PLYP-D3(BJ)": 1.62, "CCSD(T)": 1.6}, {"member": "e⁻ + SeH(NHMe) → SeH + NHMe⁻ (X = NHMe, methylamido)", "ωB97M-V": 1.77, "PBE0-D3(BJ)": 1.87, "r²SCAN-D4": 1.76, "B2GP-PLYP-D3(BJ)": 1.79, "CCSD(T)": 1.76}, {"member": "e⁻ + SeH(NHtBu) → SeH + NHtBu⁻ (X = NHtBu, tert-butylamido)", "ωB97M-V": 1.47, "PBE0-D3(BJ)": 1.59, "r²SCAN-D4": 1.43, "B2GP-PLYP-D3(BJ)": 1.49, "CCSD(T)": 1.44}, {"member": "e⁻ + SeH(NMe2) → SeH + NMe2⁻ (X = NMe2, dimethylamido)", "ωB97M-V": 1.51, "PBE0-D3(BJ)": 1.55, "r²SCAN-D4": 1.42, "B2GP-PLYP-D3(BJ)": 1.54, "CCSD(T)": 1.54}, {"member": "e⁻ + SeH(NEtMe) → SeH + NEtMe⁻ (X = NEtMe, ethylmethylamido)", "ωB97M-V": 1.38, "PBE0-D3(BJ)": 1.44, "r²SCAN-D4": 1.3, "B2GP-PLYP-D3(BJ)": 1.41, "CCSD(T)": 1.41}, {"member": "e⁻ + SeH(NEt2) → SeH + NEt2⁻ (X = NEt2, diethylamido)", "ωB97M-V": 1.29, "PBE0-D3(BJ)": 1.35, "r²SCAN-D4": 1.19, "B2GP-PLYP-D3(BJ)": 1.31, "CCSD(T)": 1.3}, {"member": "e⁻ + SeH(NiPr2) → SeH + NiPr2⁻ (X = NiPr2, diisopropylamido)", "ωB97M-V": 1.16, "PBE0-D3(BJ)": 1.25, "r²SCAN-D4": 1.06, "B2GP-PLYP-D3(BJ)": 1.19, "CCSD(T)": 1.13}, {"member": "e⁻ + SeH(hmds) → SeH + hmds⁻ (X = hmds, bis(trimethylsilyl)amido)", "ωB97M-V": -0.08, "PBE0-D3(BJ)": 0.07, "r²SCAN-D4": -0.11, "B2GP-PLYP-D3(BJ)": -0.01}, {"member": "e⁻ + SeH(OMe) → SeH + OCH3⁻ (X = OMe, methoxo)", "ωB97M-V": 0.6, "PBE0-D3(BJ)": 0.63, "r²SCAN-D4": 0.57, "B2GP-PLYP-D3(BJ)": 0.61, "CCSD(T)": 0.64}, {"member": "e⁻ + SeH(OEt) → SeH + OEt⁻ (X = OEt, ethoxo)", "ωB97M-V": 0.52, "PBE0-D3(BJ)": 0.55, "r²SCAN-D4": 0.46, "B2GP-PLYP-D3(BJ)": 0.52, "CCSD(T)": 0.55}, {"member": "e⁻ + SeH(OiPr) → SeH + OiPr⁻ (X = OiPr, isopropoxo)", "ωB97M-V": 0.43, "PBE0-D3(BJ)": 0.48, "r²SCAN-D4": 0.38, "B2GP-PLYP-D3(BJ)": 0.43, "CCSD(T)": 0.45}, {"member": "e⁻ + SeH(OtBu) → SeH + OtBu⁻ (X = OtBu, tert-butoxo)", "ωB97M-V": 0.38, "PBE0-D3(BJ)": 0.45, "r²SCAN-D4": 0.35, "B2GP-PLYP-D3(BJ)": 0.39, "CCSD(T)": 0.38}, {"member": "e⁻ + SeH(OSiMe3) → SeH + OSiMe3⁻ (X = OSiMe3, trimethylsiloxo)", "ωB97M-V": -0.26, "PBE0-D3(BJ)": -0.15, "r²SCAN-D4": -0.26, "B2GP-PLYP-D3(BJ)": -0.25, "CCSD(T)": -0.31}, {"member": "e⁻ + SeH(SH) → SeH + SH⁻ (X = SH, sulfanyl)", "ωB97M-V": 0.05, "PBE0-D3(BJ)": 0.21, "r²SCAN-D4": 0.13, "B2GP-PLYP-D3(BJ)": 0.09, "CCSD(T)": 0.05}, {"member": "e⁻ + SeH(SMe) → SeH + SMe⁻ (X = SMe, methanethiolato)", "ωB97M-V": 0.5, "PBE0-D3(BJ)": 0.67, "r²SCAN-D4": 0.61, "B2GP-PLYP-D3(BJ)": 0.55, "CCSD(T)": 0.5}], "agreement": {"margin": 0.05, "all methods": {"on_each_member's_sign": {"agree": 27, "disagree": 1, "too_close_to_tell": 2}, "on_each_pair's_order": {"agree": 415, "disagree": 3, "too_close_to_tell": 17}}, "PBE0-D3(BJ) against ωB97M-V": {"on_each_member's_sign": {"agree": 27, "disagree": 1, "too_close_to_tell": 2}, "on_each_pair's_order": {"agree": 423, "disagree": 0, "too_close_to_tell": 12}, "mean_difference": 0.116, "mean_absolute_difference_as_percent_of_the_mean_size": 8.6, "mean_absolute_difference_in_changes_between_members_as_percent_of_their_mean_size": 4.5}, "r²SCAN-D4 against ωB97M-V": {"on_each_member's_sign": {"agree": 28, "disagree": 0, "too_close_to_tell": 2}, "on_each_pair's_order": {"agree": 420, "disagree": 1, "too_close_to_tell": 14}, "mean_difference": 0.022, "mean_absolute_difference_as_percent_of_the_mean_size": 5.3, "mean_absolute_difference_in_changes_between_members_as_percent_of_their_mean_size": 6.5}, "B2GP-PLYP-D3(BJ) against ωB97M-V": {"on_each_member's_sign": {"agree": 28, "disagree": 0, "too_close_to_tell": 2}, "on_each_pair's_order": {"agree": 422, "disagree": 2, "too_close_to_tell": 11}, "mean_difference": 0.043, "mean_absolute_difference_as_percent_of_the_mean_size": 3.8, "mean_absolute_difference_in_changes_between_members_as_percent_of_their_mean_size": 4.3}, "CCSD(T) against ωB97M-V": {"on_each_member's_sign": {"agree": 28, "disagree": 0, "too_close_to_tell": 1}, "on_each_pair's_order": {"agree": 391, "disagree": 0, "too_close_to_tell": 15}, "mean_difference": 0.00862, "mean_absolute_difference_as_percent_of_the_mean_size": 2.0, "mean_absolute_difference_in_changes_between_members_as_percent_of_their_mean_size": 2.7}}}, {"quantity": "the threshold at 0 K of dissociative ionisation, in eV", "methods_and_checks": ["A threshold is the least energy that an electron has to bring for the parts at rest, with no barrier or resonance calculated, and a negative one means that the step gives out energy. Single points in PySCF, in a triple-zeta basis with diffuse functions (quadruple zeta for CCSD(T)), on ωB97X-D3(BJ) structures, with a shared spin–orbit shift and, unless the value is vertical, zero-point energy. A member may never have been made. Each ion has the lowest form that any start reached. Other isomers weren't searched for, and may lie lower. The check that follows covers only the members that are marked as within it. On 16 measured thresholds of dissociative ionisation (of halomethanes, three hydrides and three carbonyls), ωB97M-V is off by a mean of 0.25 eV (2.1%), which passes the limit of 3% that was set beforehand, as do its trends."], "members": [{"member": "e⁻ + H2Se → SeH⁺ + H + 2 e⁻ (X = H)", "ωB97M-V": 13.03, "PBE0-D3(BJ)": 13.01, "r²SCAN-D4": 13.09, "B2GP-PLYP-D3(BJ)": 12.92, "CCSD(T)": 13.04}, {"member": "e⁻ + SeHMe → SeH⁺ + CH3 + 2 e⁻ (X = Me)", "ωB97M-V": 12.4, "PBE0-D3(BJ)": 12.42, "r²SCAN-D4": 12.3, "B2GP-PLYP-D3(BJ)": 12.29, "CCSD(T)": 12.37}, {"member": "e⁻ + SeHEt → SeH⁺ + C2H5 + 2 e⁻ (X = Et)", "ωB97M-V": 12.35, "PBE0-D3(BJ)": 12.36, "r²SCAN-D4": 12.25, "B2GP-PLYP-D3(BJ)": 12.27, "CCSD(T)": 12.36}, {"member": "e⁻ + SeH(iPr) → SeH⁺ + iPr + 2 e⁻ (X = iPr, isopropyl)", "ωB97M-V": 12.29, "PBE0-D3(BJ)": 12.28, "r²SCAN-D4": 12.17, "B2GP-PLYP-D3(BJ)": 12.24, "CCSD(T)": 12.34}, {"member": "e⁻ + SeH(tBu) → SeH⁺ + tBu + 2 e⁻ (X = tBu, tert-butyl)", "ωB97M-V": 12.25, "PBE0-D3(BJ)": 12.2, "r²SCAN-D4": 12.11, "B2GP-PLYP-D3(BJ)": 12.21, "CCSD(T)": 12.33}, {"member": "e⁻ + SeH(CF3) → SeH⁺ + CF3 + 2 e⁻ (X = CF3, trifluoromethyl)", "ωB97M-V": 12.51, "PBE0-D3(BJ)": 12.42, "r²SCAN-D4": 12.41, "B2GP-PLYP-D3(BJ)": 12.34, "CCSD(T)": 12.46}, {"member": "e⁻ + SeH(vinyl) → SeH⁺ + C2H3 + 2 e⁻ (X = vinyl, vinyl)", "ωB97M-V": 12.83, "PBE0-D3(BJ)": 12.88, "r²SCAN-D4": 12.79, "B2GP-PLYP-D3(BJ)": 12.79, "CCSD(T)": 12.82}, {"member": "e⁻ + SeHPh → SeH⁺ + Ph + 2 e⁻ (X = Ph)", "ωB97M-V": 12.91, "PBE0-D3(BJ)": 12.93, "r²SCAN-D4": 12.83, "B2GP-PLYP-D3(BJ)": 12.91, "CCSD(T)": 12.93}, {"member": "e⁻ + SeH(SiH3) → SeH⁺ + SiH3 + 2 e⁻ (X = SiH3, silyl)", "ωB97M-V": 12.98, "PBE0-D3(BJ)": 12.96, "r²SCAN-D4": 12.93, "B2GP-PLYP-D3(BJ)": 12.9, "CCSD(T)": 12.93}, {"member": "e⁻ + SeH(SiMe3) → SeH⁺ + SiMe3 + 2 e⁻ (X = SiMe3, trimethylsilyl)", "ωB97M-V": 13.33, "PBE0-D3(BJ)": 13.25, "r²SCAN-D4": 13.23, "B2GP-PLYP-D3(BJ)": 13.23, "CCSD(T)": 13.26}, {"member": "e⁻ + SeHF → SeH⁺ + F + 2 e⁻ (X = F)", "ωB97M-V": 13.04, "PBE0-D3(BJ)": 12.98, "r²SCAN-D4": 13.07, "B2GP-PLYP-D3(BJ)": 12.92, "CCSD(T)": 13.02}, {"member": "e⁻ + SeHCl → SeH⁺ + Cl + 2 e⁻ (X = Cl)", "ωB97M-V": 12.27, "PBE0-D3(BJ)": 12.33, "r²SCAN-D4": 12.35, "B2GP-PLYP-D3(BJ)": 12.13, "CCSD(T)": 12.2}, {"member": "e⁻ + SeHBr → SeH⁺ + Br + 2 e⁻ (X = Br)", "ωB97M-V": 11.77, "PBE0-D3(BJ)": 11.94, "r²SCAN-D4": 11.96, "B2GP-PLYP-D3(BJ)": 11.74, "CCSD(T)": 11.78}, {"member": "e⁻ + SeHI → SeH⁺ + I + 2 e⁻ (X = I)", "ωB97M-V": 11.37, "PBE0-D3(BJ)": 11.57, "r²SCAN-D4": 11.56, "B2GP-PLYP-D3(BJ)": 11.39, "CCSD(T)": 11.41}, {"member": "e⁻ + SeH(NCO) → SeH⁺ + NCO + 2 e⁻ (X = NCO, isocyanato)", "ωB97M-V": 12.21, "PBE0-D3(BJ)": 12.3, "r²SCAN-D4": 12.22, "B2GP-PLYP-D3(BJ)": 12.26, "CCSD(T)": 12.23}, {"member": "e⁻ + SeH(NH2) → SeH⁺ + NH2 + 2 e⁻ (X = NH2, amido)", "ωB97M-V": 12.1, "PBE0-D3(BJ)": 12.11, "r²SCAN-D4": 12.02, "B2GP-PLYP-D3(BJ)": 11.99, "CCSD(T)": 12.07}, {"member": "e⁻ + SeH(NHMe) → SeH⁺ + NHMe + 2 e⁻ (X = NHMe, methylamido)", "ωB97M-V": 11.93, "PBE0-D3(BJ)": 11.93, "r²SCAN-D4": 11.83, "B2GP-PLYP-D3(BJ)": 11.87, "CCSD(T)": 11.95}, {"member": "e⁻ + SeH(NHtBu) → SeH⁺ + NHtBu + 2 e⁻ (X = NHtBu, tert-butylamido)", "ωB97M-V": 11.98, "PBE0-D3(BJ)": 11.98, "r²SCAN-D4": 11.88, "B2GP-PLYP-D3(BJ)": 11.93, "CCSD(T)": 12.0}, {"member": "e⁻ + SeH(NMe2) → SeH⁺ + NMe2 + 2 e⁻ (X = NMe2, dimethylamido)", "ωB97M-V": 11.75, "PBE0-D3(BJ)": 11.73, "r²SCAN-D4": 11.63, "B2GP-PLYP-D3(BJ)": 11.72, "CCSD(T)": 11.8}, {"member": "e⁻ + SeH(NEtMe) → SeH⁺ + NEtMe + 2 e⁻ (X = NEtMe, ethylmethylamido)", "ωB97M-V": 11.73, "PBE0-D3(BJ)": 11.71, "r²SCAN-D4": 11.62, "B2GP-PLYP-D3(BJ)": 11.7, "CCSD(T)": 11.79}, {"member": "e⁻ + SeH(NEt2) → SeH⁺ + NEt2 + 2 e⁻ (X = NEt2, diethylamido)", "ωB97M-V": 11.72, "PBE0-D3(BJ)": 11.71, "r²SCAN-D4": 11.61, "B2GP-PLYP-D3(BJ)": 11.71, "CCSD(T)": 11.78}, {"member": "e⁻ + SeH(NiPr2) → SeH⁺ + NiPr2 + 2 e⁻ (X = NiPr2, diisopropylamido)", "ωB97M-V": 11.67, "PBE0-D3(BJ)": 11.67, "r²SCAN-D4": 11.53, "B2GP-PLYP-D3(BJ)": 11.64, "CCSD(T)": 11.7}, {"member": "e⁻ + SeH(hmds) → SeH⁺ + hmds + 2 e⁻ (X = hmds, bis(trimethylsilyl)amido)", "ωB97M-V": 12.3, "PBE0-D3(BJ)": 12.29, "r²SCAN-D4": 12.16, "B2GP-PLYP-D3(BJ)": 12.33}, {"member": "e⁻ + SeH(OMe) → SeH⁺ + OCH3 + 2 e⁻ (X = OMe, methoxo)", "ωB97M-V": 11.84, "PBE0-D3(BJ)": 11.79, "r²SCAN-D4": 11.77, "B2GP-PLYP-D3(BJ)": 11.83, "CCSD(T)": 11.93}, {"member": "e⁻ + SeH(OEt) → SeH⁺ + OEt + 2 e⁻ (X = OEt, ethoxo)", "note": "OEt keeps 1 imaginary mode, of up to 64i cm⁻¹, which pushing the atoms that way didn't remove.", "ωB97M-V": 11.84, "PBE0-D3(BJ)": 11.79, "r²SCAN-D4": 11.78, "B2GP-PLYP-D3(BJ)": 11.85, "CCSD(T)": 11.95}, {"member": "e⁻ + SeH(OiPr) → SeH⁺ + OiPr + 2 e⁻ (X = OiPr, isopropoxo)", "ωB97M-V": 11.93, "PBE0-D3(BJ)": 11.88, "r²SCAN-D4": 11.87, "B2GP-PLYP-D3(BJ)": 11.93, "CCSD(T)": 12.02}, {"member": "e⁻ + SeH(OtBu) → SeH⁺ + OtBu + 2 e⁻ (X = OtBu, tert-butoxo)", "ωB97M-V": 11.93, "PBE0-D3(BJ)": 11.89, "r²SCAN-D4": 11.87, "B2GP-PLYP-D3(BJ)": 11.94, "CCSD(T)": 12.02}, {"member": "e⁻ + SeH(OSiMe3) → SeH⁺ + OSiMe3 + 2 e⁻ (X = OSiMe3, trimethylsiloxo)", "ωB97M-V": 12.41, "PBE0-D3(BJ)": 12.37, "r²SCAN-D4": 12.33, "B2GP-PLYP-D3(BJ)": 12.43, "CCSD(T)": 12.49}, {"member": "e⁻ + SeH(SH) → SeH⁺ + SH + 2 e⁻ (X = SH, sulfanyl)", "ωB97M-V": 12.09, "PBE0-D3(BJ)": 12.18, "r²SCAN-D4": 12.15, "B2GP-PLYP-D3(BJ)": 11.99, "CCSD(T)": 12.04}, {"member": "e⁻ + SeH(SMe) → SeH⁺ + SMe + 2 e⁻ (X = SMe, methanethiolato)", "ωB97M-V": 12.07, "PBE0-D3(BJ)": 12.14, "r²SCAN-D4": 12.13, "B2GP-PLYP-D3(BJ)": 12.0, "CCSD(T)": 12.05}], "agreement": {"margin": 0.05, "all methods": {"on_each_member's_sign": {"agree": 30, "disagree": 0}, "on_each_pair's_order": {"agree": 358, "disagree": 15, "too_close_to_tell": 62}}, "PBE0-D3(BJ) against ωB97M-V": {"on_each_member's_sign": {"agree": 30, "disagree": 0}, "on_each_pair's_order": {"agree": 386, "disagree": 3, "too_close_to_tell": 46}, "mean_difference": 0.00567, "mean_absolute_difference_as_percent_of_the_mean_size": 0.4, "mean_absolute_difference_in_changes_between_members_as_percent_of_their_mean_size": 13.0}, "r²SCAN-D4 against ωB97M-V": {"on_each_member's_sign": {"agree": 30, "disagree": 0}, "on_each_pair's_order": {"agree": 384, "disagree": 8, "too_close_to_tell": 43}, "mean_difference": -0.046, "mean_absolute_difference_as_percent_of_the_mean_size": 0.7, "mean_absolute_difference_in_changes_between_members_as_percent_of_their_mean_size": 17.4}, "B2GP-PLYP-D3(BJ) against ωB97M-V": {"on_each_member's_sign": {"agree": 30, "disagree": 0}, "on_each_pair's_order": {"agree": 388, "disagree": 2, "too_close_to_tell": 45}, "mean_difference": -0.0477, "mean_absolute_difference_as_percent_of_the_mean_size": 0.5, "mean_absolute_difference_in_changes_between_members_as_percent_of_their_mean_size": 11.7}, "CCSD(T) against ωB97M-V": {"on_each_member's_sign": {"agree": 29, "disagree": 0}, "on_each_pair's_order": {"agree": 363, "disagree": 0, "too_close_to_tell": 43}, "mean_difference": 0.0186, "mean_absolute_difference_as_percent_of_the_mean_size": 0.4, "mean_absolute_difference_in_changes_between_members_as_percent_of_their_mean_size": 10.9}}}, {"quantity": "the threshold at 0 K of dissociative attachment, with the electron on what remains, in eV", "methods_and_checks": ["A threshold is the least energy that an electron has to bring for the parts at rest, with no barrier or resonance calculated, and a negative one means that the step gives out energy. Single points in PySCF, in a triple-zeta basis with diffuse functions (quadruple zeta for CCSD(T)), on ωB97X-D3(BJ) structures, with a shared spin–orbit shift and, unless the value is vertical, zero-point energy. A member may never have been made. Each ion has the lowest form that any start reached. Other isomers weren't searched for, and may lie lower. Thresholds of attachment aren't checked against measurements."], "members": [{"member": "e⁻ + H2Se → SeH⁻ + H (X = H)", "ωB97M-V": 1.18, "PBE0-D3(BJ)": 1.14, "r²SCAN-D4": 1.16, "B2GP-PLYP-D3(BJ)": 1.14, "CCSD(T)": 1.17}, {"member": "e⁻ + SeHMe → SeH⁻ + CH3 (X = Me)", "ωB97M-V": 0.55, "PBE0-D3(BJ)": 0.56, "r²SCAN-D4": 0.37, "B2GP-PLYP-D3(BJ)": 0.51, "CCSD(T)": 0.5}, {"member": "e⁻ + SeHEt → SeH⁻ + C2H5 (X = Et)", "ωB97M-V": 0.5, "PBE0-D3(BJ)": 0.5, "r²SCAN-D4": 0.31, "B2GP-PLYP-D3(BJ)": 0.49, "CCSD(T)": 0.49}, {"member": "e⁻ + SeH(iPr) → SeH⁻ + iPr (X = iPr, isopropyl)", "ωB97M-V": 0.44, "PBE0-D3(BJ)": 0.41, "r²SCAN-D4": 0.24, "B2GP-PLYP-D3(BJ)": 0.46, "CCSD(T)": 0.46}, {"member": "e⁻ + SeH(tBu) → SeH⁻ + tBu (X = tBu, tert-butyl)", "ωB97M-V": 0.41, "PBE0-D3(BJ)": 0.33, "r²SCAN-D4": 0.17, "B2GP-PLYP-D3(BJ)": 0.43, "CCSD(T)": 0.45}, {"member": "e⁻ + SeH(CF3) → SeH⁻ + CF3 (X = CF3, trifluoromethyl)", "ωB97M-V": 0.67, "PBE0-D3(BJ)": 0.55, "r²SCAN-D4": 0.47, "B2GP-PLYP-D3(BJ)": 0.56, "CCSD(T)": 0.59}, {"member": "e⁻ + SeH(vinyl) → SeH⁻ + C2H3 (X = vinyl, vinyl)", "ωB97M-V": 0.98, "PBE0-D3(BJ)": 1.01, "r²SCAN-D4": 0.85, "B2GP-PLYP-D3(BJ)": 1.01, "CCSD(T)": 0.95}, {"member": "e⁻ + SeHPh → SeH⁻ + Ph (X = Ph)", "ωB97M-V": 1.06, "PBE0-D3(BJ)": 1.06, "r²SCAN-D4": 0.9, "B2GP-PLYP-D3(BJ)": 1.13, "CCSD(T)": 1.05}, {"member": "e⁻ + SeH(SiH3) → SeH⁻ + SiH3 (X = SiH3, silyl)", "ωB97M-V": 1.14, "PBE0-D3(BJ)": 1.09, "r²SCAN-D4": 0.99, "B2GP-PLYP-D3(BJ)": 1.12, "CCSD(T)": 1.06}, {"member": "e⁻ + SeH(SiMe3) → SeH⁻ + SiMe3 (X = SiMe3, trimethylsilyl)", "ωB97M-V": 1.48, "PBE0-D3(BJ)": 1.39, "r²SCAN-D4": 1.3, "B2GP-PLYP-D3(BJ)": 1.45, "CCSD(T)": 1.39}, {"member": "e⁻ + SeHF → SeH⁻ + F (X = F)", "ωB97M-V": 1.19, "PBE0-D3(BJ)": 1.11, "r²SCAN-D4": 1.14, "B2GP-PLYP-D3(BJ)": 1.13, "CCSD(T)": 1.15}, {"member": "e⁻ + SeHCl → SeH⁻ + Cl (X = Cl)", "ωB97M-V": 0.42, "PBE0-D3(BJ)": 0.47, "r²SCAN-D4": 0.41, "B2GP-PLYP-D3(BJ)": 0.35, "CCSD(T)": 0.33}, {"member": "e⁻ + SeHBr → SeH⁻ + Br (X = Br)", "ωB97M-V": -0.08, "PBE0-D3(BJ)": 0.07, "r²SCAN-D4": 0.03, "B2GP-PLYP-D3(BJ)": -0.04, "CCSD(T)": -0.09}, {"member": "e⁻ + SeHI → SeH⁻ + I (X = I)", "ωB97M-V": -0.48, "PBE0-D3(BJ)": -0.3, "r²SCAN-D4": -0.37, "B2GP-PLYP-D3(BJ)": -0.39, "CCSD(T)": -0.47}, {"member": "e⁻ + SeH(NCO) → SeH⁻ + NCO (X = NCO, isocyanato)", "ωB97M-V": 0.36, "PBE0-D3(BJ)": 0.43, "r²SCAN-D4": 0.29, "B2GP-PLYP-D3(BJ)": 0.48, "CCSD(T)": 0.35}, {"member": "e⁻ + SeH(NH2) → SeH⁻ + NH2 (X = NH2, amido)", "ωB97M-V": 0.25, "PBE0-D3(BJ)": 0.24, "r²SCAN-D4": 0.08, "B2GP-PLYP-D3(BJ)": 0.21, "CCSD(T)": 0.2}, {"member": "e⁻ + SeH(NHMe) → SeH⁻ + NHMe (X = NHMe, methylamido)", "ωB97M-V": 0.08, "PBE0-D3(BJ)": 0.06, "r²SCAN-D4": -0.1, "B2GP-PLYP-D3(BJ)": 0.09, "CCSD(T)": 0.07}, {"member": "e⁻ + SeH(NHtBu) → SeH⁻ + NHtBu (X = NHtBu, tert-butylamido)", "ωB97M-V": 0.13, "PBE0-D3(BJ)": 0.11, "r²SCAN-D4": -0.05, "B2GP-PLYP-D3(BJ)": 0.15, "CCSD(T)": 0.13}, {"member": "e⁻ + SeH(NMe2) → SeH⁻ + NMe2 (X = NMe2, dimethylamido)", "ωB97M-V": -0.1, "PBE0-D3(BJ)": -0.14, "r²SCAN-D4": -0.3, "B2GP-PLYP-D3(BJ)": -0.06, "CCSD(T)": -0.07}, {"member": "e⁻ + SeH(NEtMe) → SeH⁻ + NEtMe (X = NEtMe, ethylmethylamido)", "ωB97M-V": -0.12, "PBE0-D3(BJ)": -0.15, "r²SCAN-D4": -0.32, "B2GP-PLYP-D3(BJ)": -0.08, "CCSD(T)": -0.08}, {"member": "e⁻ + SeH(NEt2) → SeH⁻ + NEt2 (X = NEt2, diethylamido)", "ωB97M-V": -0.13, "PBE0-D3(BJ)": -0.16, "r²SCAN-D4": -0.33, "B2GP-PLYP-D3(BJ)": -0.08, "CCSD(T)": -0.09}, {"member": "e⁻ + SeH(NiPr2) → SeH⁻ + NiPr2 (X = NiPr2, diisopropylamido)", "ωB97M-V": -0.18, "PBE0-D3(BJ)": -0.2, "r²SCAN-D4": -0.4, "B2GP-PLYP-D3(BJ)": -0.14, "CCSD(T)": -0.18}, {"member": "e⁻ + SeH(hmds) → SeH⁻ + hmds (X = hmds, bis(trimethylsilyl)amido)", "ωB97M-V": 0.45, "PBE0-D3(BJ)": 0.42, "r²SCAN-D4": 0.22, "B2GP-PLYP-D3(BJ)": 0.55}, {"member": "e⁻ + SeH(OMe) → SeH⁻ + OCH3 (X = OMe, methoxo)", "ωB97M-V": -0.01, "PBE0-D3(BJ)": -0.08, "r²SCAN-D4": -0.16, "B2GP-PLYP-D3(BJ)": 0.05, "CCSD(T)": 0.06}, {"member": "e⁻ + SeH(OEt) → SeH⁻ + OEt (X = OEt, ethoxo)", "note": "OEt keeps 1 imaginary mode, of up to 64i cm⁻¹, which pushing the atoms that way didn't remove.", "ωB97M-V": -0.01, "PBE0-D3(BJ)": -0.08, "r²SCAN-D4": -0.16, "B2GP-PLYP-D3(BJ)": 0.07, "CCSD(T)": 0.08}, {"member": "e⁻ + SeH(OiPr) → SeH⁻ + OiPr (X = OiPr, isopropoxo)", "ωB97M-V": 0.08, "PBE0-D3(BJ)": 0.02, "r²SCAN-D4": -0.07, "B2GP-PLYP-D3(BJ)": 0.14, "CCSD(T)": 0.15}, {"member": "e⁻ + SeH(OtBu) → SeH⁻ + OtBu (X = OtBu, tert-butoxo)", "ωB97M-V": 0.08, "PBE0-D3(BJ)": 0.02, "r²SCAN-D4": -0.06, "B2GP-PLYP-D3(BJ)": 0.16, "CCSD(T)": 0.14}, {"member": "e⁻ + SeH(OSiMe3) → SeH⁻ + OSiMe3 (X = OSiMe3, trimethylsiloxo)", "ωB97M-V": 0.56, "PBE0-D3(BJ)": 0.5, "r²SCAN-D4": 0.39, "B2GP-PLYP-D3(BJ)": 0.65, "CCSD(T)": 0.62}, {"member": "e⁻ + SeH(SH) → SeH⁻ + SH (X = SH, sulfanyl)", "ωB97M-V": 0.25, "PBE0-D3(BJ)": 0.31, "r²SCAN-D4": 0.22, "B2GP-PLYP-D3(BJ)": 0.2, "CCSD(T)": 0.17}, {"member": "e⁻ + SeH(SMe) → SeH⁻ + SMe (X = SMe, methanethiolato)", "ωB97M-V": 0.22, "PBE0-D3(BJ)": 0.28, "r²SCAN-D4": 0.19, "B2GP-PLYP-D3(BJ)": 0.21, "CCSD(T)": 0.18}], "agreement": {"margin": 0.05, "all methods": {"on_each_member's_sign": {"agree": 23, "disagree": 6, "too_close_to_tell": 1}, "on_each_pair's_order": {"agree": 355, "disagree": 16, "too_close_to_tell": 64}}, "PBE0-D3(BJ) against ωB97M-V": {"on_each_member's_sign": {"agree": 25, "disagree": 1, "too_close_to_tell": 4}, "on_each_pair's_order": {"agree": 384, "disagree": 2, "too_close_to_tell": 49}, "mean_difference": -0.0133, "mean_absolute_difference_as_percent_of_the_mean_size": 11.9, "mean_absolute_difference_in_changes_between_members_as_percent_of_their_mean_size": 13.3}, "r²SCAN-D4 against ωB97M-V": {"on_each_member's_sign": {"agree": 23, "disagree": 3, "too_close_to_tell": 4}, "on_each_pair's_order": {"agree": 382, "disagree": 8, "too_close_to_tell": 45}, "mean_difference": -0.132, "mean_absolute_difference_as_percent_of_the_mean_size": 32.4, "mean_absolute_difference_in_changes_between_members_as_percent_of_their_mean_size": 17.6}, "B2GP-PLYP-D3(BJ) against ωB97M-V": {"on_each_member's_sign": {"agree": 27, "disagree": 0, "too_close_to_tell": 3}, "on_each_pair's_order": {"agree": 386, "disagree": 2, "too_close_to_tell": 47}, "mean_difference": 0.0193, "mean_absolute_difference_as_percent_of_the_mean_size": 11.3, "mean_absolute_difference_in_changes_between_members_as_percent_of_their_mean_size": 12.1}, "CCSD(T) against ωB97M-V": {"on_each_member's_sign": {"agree": 27, "disagree": 0, "too_close_to_tell": 2}, "on_each_pair's_order": {"agree": 363, "disagree": 0, "too_close_to_tell": 43}, "mean_difference": -0.00552, "mean_absolute_difference_as_percent_of_the_mean_size": 9.3, "mean_absolute_difference_in_changes_between_members_as_percent_of_their_mean_size": 10.8}}}]}